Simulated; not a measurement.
{"formula": "AgGeSiP3", "space_group": "Cm", "property": "lattice thermal conductivity", "of": {"temperature_K": 300}, "method": {"name": "the phonons' Boltzmann equation with three-phonon, four-phonon and isotope scattering but none by electrons, and wave-like tunnelling between branches, on forces from r²SCAN", "program": "The DFT code, phono3py 4.13 and FourPhonon 1.3, with our own scripts for the force constants", "known_error": "In our test of r²SCAN near 300 K on 44 crystals that are bonded in three dimensions, it lay typically 13% above single crystals' measured values and 50% above polycrystals', and one in ten was off by a factor of 2. None of those was a metal or a magnet, or held hydrogen."}, "notes": ["Ge and Si are ordered here on sites with like surroundings, over which a real sample may mix them at random. The conductivity is the ordered model's. Scattering by disorder is left out, so the disordered alloy's may be several times lower, above all where it mixes unlike masses.", "The conductivity is a mean over directions, for the perfect lattice as it is at 0 K, whether or not that survives to this temperature.", "The force constants were fitted to the forces in 244 randomly displaced supercells, without the long-range forces of Born charges, which need a gap.", "In r²SCAN the crystal has no gap, or one of under 0.1 eV. Heat that electrons carry, which is most of a good metal's, is left out, and so is their scattering of phonons. In our test, InAs, InSb and black phosphorus, whose calculated gaps are under 0.1 eV, came within 13% of their measured conductivities. Cu, TiC and θ-TaN came within 15% of the lattice's part in published calculations that have that scattering, but W was 4 times as high. Al was about 2 to 3.5 times as high as published even without it. TiN, HfN, TaC and NbC, which were checked for their high values, were 4 to 9 times as high as published lattice parts.", "The strongest bonds set the cubic forces' share, which says little of a loosely held atom.", "The carriers' medians are weighted by the heat that each mode carries, and that of the free path needn't be the product of the other two. These medians follow whichever modes still carry the heat, so more scattering can raise them.", "Branches are counted from the lowest at each wavevector.", "The phonons' mesh has 1,870 wavevectors, and a listed mode's share of the heat is that of all its equivalent wavevectors together. The modes nearest Γ also stand for the longer waves that the mesh misses, so their shares, and those of the lowest frequencies, depend on the mesh.", "Tunnelling between branches is in the conductivity, and is left out of the shares of the heat and of the medians.", "The grains' walls are taken to scatter every phonon. The values by axis within one grain have the bulk crystal's tunnelling.", "An element's sites are numbered in the order in which the structure lists them.", "The heat capacity and the diffusivity too are the vibrations' alone.", "The supercells' electrons are smeared by 0.2 eV, which weakens any anomaly that comes from the Fermi surface.", "Wavevectors q are in the reciprocal axes of the conventional cell."], "caution": "The crystal's structure or ground state is in some doubt; see the notes after the results.", "values": {"conductivity_W_per_m_K": 11, "conductivity_by_axis_W_per_m_K": {"a": 8.7, "b": 14, "c": 8.9}, "principal_conductivities_W_per_m_K": [8.4, 9.7, 14], "isotopically_pure_conductivity_W_per_m_K": 11, "conductivity_in_100_nm_grains_W_per_m_K": 4.5, "conductivity_by_axis_within_one_100_nm_grain_W_per_m_K": {"a": 2.7, "b": 8.1, "c": 2.7}, "frequency_below_which_heat_is_carried_in_100_nm_grains_cm-1": {"50%": 74, "90%": 186}, "percent_of_heat_by_the_lowest_three_branches_in_100_nm_grains": 50, "lattice_thermal_diffusivity_mm2_per_s": 6.0, "isochoric_heat_capacity_MJ_per_m3_K": 1.78, "heat_carriers": {"median_free_path_nm": 190, "median_speed_km_per_s": 2.9, "median_lifetime_ps": 64, "percent_of_heat_capacity_that_carries_half_the_heat": 0.37}, "frequency_below_which_heat_is_carried_cm-1": {"50%": 39, "90%": 133}, "percent_of_heat_by_frequency_cm-1": {"0 to 20": 12, "20 to 40": 39, "40 to 60": 17, "60 to 80": 10, "80 to 100": 6, "100 to 120": 5, "120 to 140": 3, "140 to 160": 3, "160 to 180": 2, "over 180": 4}, "percent_of_heat_by_branch": {"1": 23, "2": 36, "3": 16, "4": 10, "5": 2, "6": 3, "7 to 18": 9}, "modes_that_carry_the_most_heat": [{"branch": 2, "at": "q = (0, 0, 1/11)", "equivalent_wavevectors": 2, "frequency_cm-1": 21, "speed_km_per_s": 3.4, "lifetime_ps": 570, "percent_of_heat": 4.4}, {"branch": 2, "at": "q = (1/5, 0, −1/11)", "equivalent_wavevectors": 2, "frequency_cm-1": 20, "speed_km_per_s": 3.3, "lifetime_ps": 490, "percent_of_heat": 3.6}, {"branch": 2, "at": "q = (1/5, 0, 0)", "equivalent_wavevectors": 2, "frequency_cm-1": 21, "speed_km_per_s": 3.6, "lifetime_ps": 400, "percent_of_heat": 3.2}, {"branch": 3, "at": "q = (1/5, 0, 0)", "equivalent_wavevectors": 2, "frequency_cm-1": 36, "speed_km_per_s": 5.8, "lifetime_ps": 140, "percent_of_heat": 3.0}, {"branch": 2, "at": "q = (0, 1/17, 0)", "equivalent_wavevectors": 2, "frequency_cm-1": 19, "speed_km_per_s": 3.5, "lifetime_ps": 340, "percent_of_heat": 2.5}, {"branch": 1, "at": "q = (0, 1/17, 0)", "equivalent_wavevectors": 2, "frequency_cm-1": 12, "speed_km_per_s": 2.2, "lifetime_ps": 800, "percent_of_heat": 2.5}, {"branch": 3, "at": "q = (1/5, 0, −1/11)", "equivalent_wavevectors": 2, "frequency_cm-1": 37, "speed_km_per_s": 5.7, "lifetime_ps": 110, "percent_of_heat": 2.3}, {"branch": 3, "at": "q = (0, 0, 1/11)", "equivalent_wavevectors": 2, "frequency_cm-1": 35, "speed_km_per_s": 5.7, "lifetime_ps": 91, "percent_of_heat": 1.9}], "heat_capacity_weighted_anharmonic_linewidth_percent_of_frequency": 1.1, "cubic_forces_at_classical_thermal_displacements_percent_of_harmonic": 17, "four_phonon_percent_of_heat_carrying_phonons_scattering": 11, "tunnelling_percent_of_conductivity": 1}, "structure": {"cell": {"a": 12.743, "b": 3.753, "c": 5.608, "beta": 115.89}, "sites": [["Ag", "2a", 0, 0, 0], ["Ge", "2a", 0.3336, 0, 0.3368], ["Si", "2a", 0.6635, 0, 0.665], ["P", "2a", 0.1735, 0, 0.9139], ["P", "2a", 0.5033, 0, 0.2928], ["P", "2a", 0.8218, 0, 0.5803]], "relaxed_in": "r²SCAN", "starting_structure": "a calculated one from the Open Quantum Materials Database"}, "ground_state": {"method": "r²SCAN", "program": "dft", "energy_above_hull_meV_per_atom": 22, "magnetic_order": "none"}, "notes_on_the_results": {"notes": ["The direction of the lowest principal value lies 28° from a.", "The conductivity would be 12% higher without four-phonon scattering, and 1% lower in the relaxation-time approximation.", "Our own correction for the longest sound waves, which phono3py's mesh samples poorly, gives 17% of the conductivity.", "By the fitted force constants, the lowest optical mode at Γ is 54 cm⁻¹, moving the atoms mostly along b, with 49% of its kinetic energy on Ag, 24% on P and 21% on Ge; and the lowest mode of the waves that double the cell, at q = (1, 0, 1/2), is 43 cm⁻¹, moving the atoms mostly along b, with 84% of its kinetic energy on Ag and 16% on P (15% on P2).", "A separate calculation of its harmonic spectrum, by frozen waves, found no imaginary mode at its own wavevectors.", "The remaining notes are on the crystal's structure and ground state.", "The ground state's bands, in r²SCAN, touch or overlap only slightly, and that functional can close a real gap."]}, "run_times": {"this_property": ["Drawing of randomly displaced supercells: 2 s on 4 vCPUs (AMD EPYC).", "r²SCAN single point, 234 runs: from 6 s (18 atoms, 48 k-points) to 40 s (30 atoms, 96 k-points) on 16 vCPUs (AMD EPYC), summing to 54 min.", "r²SCAN single point, 14 runs (18 atoms, 45 k-points): 22 to 30 s each on 4 vCPUs (AMD EPYC), summing to 6.3 min.", "phono3py and FourPhonon, phonon Boltzmann transport with three-phonon scattering and randomly sampled four-phonon processes, after a fit of force constants to given forces (6 atoms, 1,870 three-phonon q-points): 9.0 min on 16 vCPUs (AMD EPYC).", "Together these used 17 vCPU-hours."]}}